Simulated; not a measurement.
{"formula": "LaPO4", "space_group": "P6_222", "property": "electric field gradients and quadrupole couplings", "method": {"name": "r²SCAN", "program": "dft", "known_error": "In our tests on 74 crystals, 83 quadrupole couplings of various elements lay typically 10% from the measured ones, and within 25% four times in five, though small ones can be far off."}, "notes": ["The gradients are for atoms at rest. Vzz is the tensor's principal value of largest size. A coupling is the size of eQVzz/h, for the isotope's tabulated quadrupole moment Q (Stone, IAEA, INDC(NDS)-0833, 2021).", "The remaining notes are on the crystal's structure and ground state.", "A real form can lie above another if it is made at high pressure or temperature. DFT can also misrank two forms, as r²SCAN puts rutile above anatase, and hcp Co above bcc.", "The gap in r²SCAN is typically 20 to 30% too narrow, by our tests."], "structure": {"cell": {"a": 7.239, "c": 6.464}, "sites": [["La", "3c", 0.5, 0, 0], ["P", "3d", 0.5, 0, 0.5], ["O", "12k", 0.136, 0.4477, 0.3121]], "relaxed_in": "r²SCAN", "starting_structure": "a calculated one from the Materials Project"}, "values": {"sites": {"La": {"Vzz_1e21_V_per_m2": -14.4, "asymmetry": 0.51, "Vzz_axis": "at right angles to c", "isotope": "139La", "quadrupole_coupling_size_MHz": 71.9, "highest_NQR_line_MHz": 15.0}, "P": {"Vzz_1e21_V_per_m2": -0.74, "asymmetry": 0.1}, "O": {"Vzz_1e21_V_per_m2": 7.62, "asymmetry": 0.18, "isotope": "17O", "quadrupole_coupling_size_MHz": 4.72, "highest_NQR_line_MHz": 1.41}}}, "ground_state": {"method": "r²SCAN", "program": "dft", "energy_above_hull_meV_per_atom": 36, "magnetic_order": "none"}, "notes_on_the_results": {"notes": ["The remaining notes are on the crystal's structure and ground state.", "The crystal lies 36 meV per atom above another structure of this formula, a measured one (COD 9001647) in space group P2_1/c."]}, "run_times": {"this_property": ["r²SCAN single point with electric field gradients (18 atoms, 150 k-points): 16 s on 4 vCPUs (AMD EPYC)."]}}